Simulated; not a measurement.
{"formula": "Hf2InSb3", "space_group": "P-4m2", "property": "optical response and colour of a metal", "method": {"name": "r²SCAN", "program": "dft", "known_error": "In our tests on 21 metals, its reflectance near 633 nm missed the measured one by 4 percentage points in the median, but by 19 to 28 in copper, TiN and AuAl₂, and in an earlier test by 38 in VN."}, "notes": ["The spectrum is that of independent particles, without local fields or spin–orbit coupling. The free electrons' damping isn't calculated, but taken as 0.1 eV. The transitions between bands are smeared by 0.1 eV, and their lifetimes, which would smooth peaks and dips, are left out.", "A reflectance is a flat surface's at normal incidence, and the colour is that of its mirror reflection in daylight. They and ε are means over polarisations. The film is free-standing and has that mean ε, and the sunlight is AM1.5G. The sphere is far smaller than the wavelength, and a value for a range is a mean over photon energy.", "The lowest plasmon is taken as the first energy at which ε₁ rises through zero with an ε₂ under 2, or under 5 if that zero is sharp. The strongest peak of energy loss can lie far higher. Over 8 eV ε₁ often grazes zero, so the plasmon can be many eV wide, and another zero could have counted. Its energy hasn't been tested against measurement."], "structure": {"cell": {"a": 4.023, "c": 8.733}, "sites": [["Hf", "2g", 0, 0.5, 0.269], ["In", "1a", 0, 0, 0], ["Sb", "1b", 0.5, 0.5, 0], ["Sb", "2g", 0, 0.5, 0.6163]], "relaxed_in": "r²SCAN", "starting_structure": "a calculated one from the Alexandria database"}, "values": {"unscreened_plasma_energy_of_free_electrons_eV": 3.83, "least_unscreened_plasma_energy_over_polarisations_eV": 2.22, "polarisation_of_plasmon_and_onset": "across c", "lowest_plasmon_eV": 15.0, "interband_onset_eV": null, "reflectance_percent": {"450 nm": 48, "550 nm": 43, "633 nm": 43, "650 nm": 44}, "permittivity_at_633_nm": {"ε1": 9.6, "ε2": 14}, "interband_ε2": {"0.5 eV": 36, "0.75 eV": 29, "1 eV": 22, "1.25 eV": 16, "1.5 eV": 13, "2 eV": 13, "3 eV": 21, "5 eV": 14}, "colour_CIELAB": {"L*": 72, "a*": -1, "b*": -5, "C*": 5}, "sunlight_absorbed_by_an_opaque_piece_percent": 50, "daylight_through_a_10_nm_film_percent": 28, "width_of_hyperbolic_range_eV": 0.0, "absorption_of_a_small_sphere_in_water_um2_per_um3": {"400 to 700 nm": 8.8, "700 to 1350 nm": 6.4}, "mean_interband_ε2_from_800_to_2500_nm": 22}, "ground_state": {"method": "r²SCAN", "program": "dft", "energy_above_hull_meV_per_atom": 81, "magnetic_order": "none"}, "notes_on_the_results": {"notes": ["The free electrons' plasma energy is 3.83 eV (4.4 across c and 2.2 along c). The plasmon is given for light polarised across c, where the crystal conducts best. That polarisation's ε₁ first rises through zero at 1.40 eV, but with an ε₂ of 16 that is too damped to count as a plasmon. The lowest zero that is sharp, or has little loss, is the plasmon at 15.00 eV.", "Up to 8 eV, the mean ε₂ of the transitions between bands has a local peak of 24 at 3.2 eV. For light polarised across c, the ε₂ of the transitions between bands is already over 1 at 0.3 eV, the lowest energy that is looked at, so no onset is given. A clear window, in which it stays under 1 just above the plasmon, is looked for only where the plasmon lies under 5 eV.", "At 633 nm, depending on the polarisation, it reflects 45% across c and 41% along c, a contrast of 3 points by the unrounded values.", "Between 0.5 and 5 eV, a small sphere of it in water absorbs with its most prominent peak at 2.04 eV, where its cross-section for each volume is 8.1 μm² per μm³ and ε is 7.0 + 14i for the polarisation that absorbs most. By 5 eV that cross-section has risen further, to 36. The sphere's plasmon needs ε₁ near −3.5 and a small ε₂.", "From 0.34 eV to 1.39 eV, ε₁ is negative for one polarisation and positive for another, and that is the widest of several such stretches. But to count as hyperbolic it has to be larger in size than ε₂ in both, and no such range is 0.05 eV wide. Within that stretch it comes nearest at 0.48 eV, where ε is −55 + 57i across c and 21 + 32i along c."]}, "run_times": {"this_property": ["r²SCAN single point with independent-particle optics (6 atoms, 432 k-points, 106 bands, k·p interpolation between the k-points): 1.8 min on 4 vCPUs (Intel Xeon)."]}}